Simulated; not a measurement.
{"material": "I4₁md TaAs(001) on Cmcm Zr₃AlN(010)", "family": "joints between two conductors", "design": {"substrate": "Zr3AlN", "film": "TaAs", "fit": 1}, "method": "One abrupt interface between two stoichiometric slabs in vacuum, at 0 K, with the film strained to the substrate. Indices are on the axes of each space group's standard setting. Each crystal was relaxed beforehand in r²SCAN+rVV10 in VASP. The learned potential PET-MAD ranked its faces and endings, and with D3 chose the arrangement, and but for magnetic metals and some other magnets set the film's thinning and inner displacements and each slab's far face, which DFT holds as they are. On earlier builds of our DFT code (PAW, 480 eV, dipole correction), r²SCAN+rVV10 first relaxed up to 6 Å on each side of the interface, and the same atoms of each slab alone, for up to three pairs of endings. The reported pair is the one that then had the highest work of separation less the cost of its two cuts, which is the potential's less what the bare slabs gain in DFT. The (001) of TaAs is cut with its metal outermost, but the search's bare slab has ended with its outer bilayer slid and turned over, so that each Ta lies over an atom of As in the next bilayer, and each As over one of Ta, and its joined cell hasn't. The film is therefore joined to the substrate again. That cell ends 0.65 J/m² below the first, so it's reported, and its positions from the learned potential are that placing's. In the reported joined cell, TaAs's outer plane is wholly of As. Both bare slabs are the search's own, and may not be their lowest.", "check_against_measurements": {"summary": "The works were compared with published values for 30 pairs. The 6 pairs of solid elements, whose values rest on estimated surface energies, were 0.27 J/m² off (root mean square), but the 24 of a metal on a carbide, nitride or boride, mostly measured as liquid drops and then raised by 28% (the median by which the solid metals' calculated surface energies exceed their liquids' measured surface tensions), were 1.3 J/m² too high on average, and their differences hardly beat predicting none (1.15 against 1.26 J/m²). The work functions of 41 faces, nearly all of elements, were 0.31 eV off, and 0.11 eV too low on average. Works between other compounds, and the distance, are unchecked. About a fifth of the library was added after this comparison: most of its magnets, ordered alloys and semimetals, every crystal of over 24 atoms, and those with Pr, Nd or a noble gas.", "properties": {"work of separation": {"bar": "missed, with an error in a change of 1.18 J/m², against a bar of 0.45 and 1.44 for predicting no change", "least_change_taken_as_resolved": "1.45 J/m²"}, "contact potential": {"bar": "missed, with an error in a change of 0.41 eV, against a bar of 0.30 and 0.82 for predicting no change", "least_change_taken_as_resolved": "0.45 eV"}}}, "warnings": ["Nothing tests how far the two crystals would react in time, or whether this interface could be grown. Other faces, endings or oxygen contents can give very different values."], "caution": "Some of these results are doubtful; see the notes after them.", "substrate": {"formula": "Zr3AlN", "space_group": "Cmcm", "lattice_lengths_A": [3.361, 11.527, 8.983], "face": "(010)", "cells_in_the_ending": 1, "outer_planes_before_relaxing": "Zr₂, Zr at 0.9 Å, N₂ at 1.5 Å, Zr at 2.0 Å", "on_the_relaxed_bare_face": "each element's outermost atom lies at a depth of 0.0 Å for Zr, 1.3 Å for N and 4.2 Å for Al", "bare_work_function_eV": 3.99}, "film": {"formula": "TaAs", "space_group": "I4_1md", "lattice_lengths_A": [3.437, 3.437, 11.67], "face": "(001)", "cells_in_the_ending": 1, "outer_planes_before_relaxing": "Ta, As at 1.0 Å, Ta at 2.9 Å", "on_the_relaxed_bare_face": "each element's outermost atom lies at a depth of 0.0 Å for As and 1.1 Å for Ta", "note": "The lattice lengths are the unstrained crystal's, and the bare levels the strained film's.", "bare_work_function_eV": 4.39}, "fit": "5 cells of TaAs(001) on 2 of Zr₃AlN(010), with [010] along [100], in 60.4 Å² and 80 atoms; the film is strained by +4.5% and −2.2% in the plane and −0.7% along its normal", "values": {"work_of_separation_J_per_m2": 3.14, "shortest_distance_across_A": 2.7, "contact_potential_eV": 0.4}, "standard_errors": {}, "definitions": {"work_of_separation_J_per_m2": "The energy to part the interface into two relaxed slabs, with the film still strained.", "shortest_distance_across_A": "The shortest distance between an atom of the substrate and one of the film.", "contact_potential_eV": "The film's work function less the substrate's, on the bare faces that join."}, "search": ["the learned potential PET-MAD, with D3's dispersion, relaxed 30 placings of 3 pairs of endings, and has a work of separation of 2.49 J/m² for the first joined cell, against its own bare slabs", "Zr₃AlN ends, before relaxing and in one cell of its face, in Zr₂, Zr at 0.9 Å, N₂ at 1.5 Å, Zr at 2.0 Å", "TaAs ends, before relaxing and in one cell of its face, in Ta, As at 1.0 Å, Ta at 2.9 Å"], "other_endings": ["ranked 0.79 J/m² behind, before the first pair was started again, was the pair with Zr₃AlN ending in Al₂, Zr₂ at 1.5 Å, Zr at 2.4 Å, N₂ at 2.9 Å", "ranked 0.99 J/m² behind, before the first pair was started again, was the pair with Zr₃AlN ending in Al, Zr₂ at 1.5 Å, Zr at 2.4 Å, N₂ at 2.9 Å (the cut goes through a plane of Al₂, and leaves it partly filled, with Al)", "only the first pair of endings was started again, so the others' values aren't given"], "bonding": "shortest distance across 2.70 Å (As–Zr, the film's atom first); contacts within 1.17 times their covalent radii and 0.7 Å of both atoms' shortest: As–Zr 23.2 per nm² at 2.70–2.98 Å, Ta–Zr 3.3 per nm² at 2.95 Å", "structure": {"cell_A": [[3.361, 0.0, 0.0], [0.0, 17.965, 0.0], [0.0, 0.0, 35.84]], "symbols": "Al Al Zr Zr Zr N N Zr Zr Zr Al Al Zr Zr Zr N N Zr Zr Zr Al Al Zr Zr Zr N N Zr Zr Zr Al Al Zr Zr Zr N N Zr Zr Zr As Ta As Ta As Ta As Ta As Ta As Ta As Ta As Ta As Ta As Ta As Ta As Ta As Ta As Ta As Ta As Ta As Ta As Ta As Ta As Ta", "substrate_atoms": 40, "positions_from_the_learned_potential_A": [[1.68, 6.73, 7.13], [3.36, 2.25, 7.3], [3.36, 8.58, 8.57], [3.36, 4.89, 8.58], [1.68, 2.24, 9.56], [1.68, 17.95, 10.03], [1.68, 4.5, 10.04], [1.68, 6.74, 10.57], [0.0, 0.37, 11.5], [3.36, 4.12, 11.5], [0.0, 6.74, 12.9], [1.68, 2.24, 12.9], [1.68, 8.58, 14.34], [1.68, 4.89, 14.34], [0.0, 2.25, 15.19], [0.0, 0.03, 15.83], [3.36, 4.46, 15.83], [0.0, 6.74, 16.3], [1.68, 0.54, 17.15], [1.68, 3.95, 17.15], [1.68, 15.71, 7.13], [3.36, 11.23, 7.3], [3.36, 17.56, 8.57], [3.36, 13.87, 8.58], [1.68, 11.23, 9.56], [1.68, 8.97, 10.03], [1.68, 13.48, 10.04], [1.68, 15.72, 10.57], [0.0, 9.36, 11.5], [3.36, 13.1, 11.5], [0.0, 15.72, 12.9], [1.68, 11.23, 12.9], [1.68, 17.56, 14.34], [1.68, 13.87, 14.34], [0.0, 11.23, 15.19], [0.0, 9.01, 15.83], [3.36, 13.45, 15.83], [0.0, 15.72, 16.3], [1.68, 9.52, 17.15], [1.68, 12.94, 17.15], [0.0, 14.82, 28.71], [1.68, 16.62, 27.77], [3.36, 13.01, 25.75], [1.68, 14.81, 24.76], [1.68, 13.01, 22.89], [0.0, 14.81, 21.95], [0.0, 14.81, 19.15], [1.68, 16.61, 20.21], [0.0, 0.45, 28.71], [1.68, 2.24, 27.77], [3.36, 16.61, 25.75], [1.68, 0.44, 24.76], [1.68, 16.61, 22.89], [0.0, 0.44, 21.95], [0.0, 0.44, 19.15], [1.68, 2.24, 20.21], [0.0, 4.04, 28.71], [1.68, 5.84, 27.77], [3.36, 2.23, 25.75], [1.68, 4.03, 24.76], [1.68, 2.23, 22.89], [0.0, 4.03, 21.95], [0.0, 4.03, 19.15], [1.68, 5.83, 20.21], [0.0, 7.63, 28.71], [1.68, 9.43, 27.77], [3.36, 5.83, 25.75], [1.68, 7.62, 24.76], [1.68, 5.83, 22.89], [0.0, 7.62, 21.95], [0.0, 7.63, 19.15], [1.68, 9.42, 20.21], [0.0, 11.23, 28.71], [1.68, 13.02, 27.77], [3.36, 9.42, 25.75], [1.68, 11.22, 24.76], [1.68, 9.42, 22.89], [0.0, 11.22, 21.95], [0.0, 11.22, 19.15], [1.68, 13.01, 20.21]], "relaxed_positions_A": [[1.68, 6.73, 7.13], [3.36, 2.25, 7.3], [3.36, 8.58, 8.57], [3.36, 4.89, 8.58], [1.68, 2.24, 9.56], [1.68, 17.95, 10.03], [1.68, 4.5, 10.04], [1.68, 6.74, 10.57], [0.0, 0.37, 11.5], [3.36, 4.12, 11.5], [0.0, 6.74, 12.89], [1.68, 2.24, 12.86], [1.68, 8.57, 14.38], [1.68, 4.9, 14.34], [0.0, 2.25, 15.08], [0.0, 0.03, 15.78], [3.36, 4.46, 15.78], [0.0, 6.66, 16.43], [1.68, 0.65, 17.16], [1.68, 3.84, 17.16], [1.68, 15.71, 7.13], [3.36, 11.23, 7.3], [3.36, 17.56, 8.57], [3.36, 13.87, 8.58], [1.68, 11.23, 9.56], [1.68, 8.97, 10.03], [1.68, 13.48, 10.04], [1.68, 15.72, 10.57], [0.0, 9.36, 11.5], [3.36, 13.1, 11.5], [0.0, 15.71, 12.89], [1.68, 11.23, 12.95], [1.68, 17.56, 14.34], [1.68, 13.89, 14.38], [0.0, 11.23, 15.24], [0.0, 8.97, 15.82], [3.36, 13.48, 15.82], [0.0, 15.79, 16.43], [1.68, 9.35, 17.25], [1.68, 13.1, 17.25], [-0.0, 14.83, 28.68], [1.68, 16.62, 27.74], [3.36, 13.02, 25.72], [1.68, 14.82, 24.73], [1.68, 13.03, 22.87], [0.0, 14.82, 21.88], [0.0, 14.65, 19.0], [1.68, 16.45, 20.04], [-0.0, 0.46, 28.68], [1.68, 2.25, 27.74], [3.36, 16.61, 25.72], [1.68, 0.44, 24.73], [1.68, 16.6, 22.82], [0.0, 0.45, 21.95], [0.0, 0.41, 19.26], [1.68, 2.24, 20.21], [-0.0, 4.05, 28.68], [1.68, 5.84, 27.74], [3.36, 2.24, 25.72], [1.68, 4.04, 24.73], [1.68, 2.24, 22.88], [0.0, 4.03, 21.95], [0.0, 4.07, 19.26], [1.68, 6.01, 20.04], [-0.0, 7.64, 28.68], [1.68, 9.44, 27.74], [3.36, 5.83, 25.72], [1.68, 7.63, 24.73], [1.68, 5.84, 22.82], [0.0, 7.63, 21.88], [0.0, 7.8, 19.0], [1.68, 9.55, 20.2], [-0.0, 11.23, 28.68], [1.68, 13.03, 27.74], [3.36, 9.43, 25.72], [1.68, 11.22, 24.73], [1.68, 9.42, 22.87], [0.0, 11.22, 21.95], [0.0, 11.23, 18.84], [1.68, 12.9, 20.2]], "largest_force_eV_per_A": 0.036}, "notes_on_the_results": {"warnings": ["TaAs has few states at its Fermi level, which its faces, strain or doping can therefore move, and it's calculated without spin–orbit coupling.", "The joined cell has rearranged, moving an atom of Ta in TaAs by 2.1 Å, and another search could end elsewhere.", "Alone, the slab of TaAs has rearranged, moving an atom of Ta by 2.1 Å, much as in the joined cell. Its bare levels are that slab's, and the work is measured against it.", "The second joined cell is one more placing, and not a full search. A lower joined cell would have a higher work, and could have another line-up and dipole. The comparison with measurements had each search's own bare slabs and joined cell, so it doesn't test a work that is found this way.", "The pairs of endings were ranked before this one was started again, and another could come first if it were too. The standard errors don't allow for that, or for a tie between endings."]}, "run_times": ["structure search with the learned potential PET-MAD and D3 (80 atoms): 166 s on 16 vCPUs (AMD EPYC).", "r²SCAN+rVV10 relaxation of a slab in our DFT code, 7 runs (40 to 80 atoms): 60 to 644 s each on 16 vCPUs (Intel Xeon).", "r²SCAN+rVV10 single point of a slab in our DFT code, 3 runs (80 atoms): 233 to 447 s each on 60 vCPUs (AMD EPYC, Intel Xeon).", "r²SCAN+rVV10 single point of a slab in our DFT code, 4 runs (40 atoms): 91 to 201 s each on 16 vCPUs (AMD EPYC, Intel Xeon).", "r²SCAN+rVV10 single point of a slab in our DFT code, 2 runs (80 atoms): 268 to 491 s each on 32 vCPUs (AMD EPYC).", "r²SCAN+rVV10 single point of a slab in our DFT code, 2 runs (40 atoms): 95 to 126 s each on 16 vCPUs (AMD EPYC).", "search of a film's placings with the learned potential PET-MAD and D3 (80 atoms): 42 s on 16 vCPUs (Intel Xeon).", "r²SCAN+rVV10 relaxation of a slab in our DFT code (80 atoms): 994 s on 16 vCPUs (Intel Xeon)."]}